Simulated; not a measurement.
{"formula": "MoO2Cl2·H2O", "space_group": "Pmn2_1", "property": "dielectric response", "method": {"name": "r²SCAN perturbation theory for the field, and r²SCAN+rVV10 finite displacements for the vibrations, at 0 K", "program": "dft", "known_error": "In our tests against measurements, in r²SCAN, electronic permittivities under 5, in transition metals' compounds, were typically 10% off (4 crystals), and static ones under 20 were 4% off (85, mostly measured at room temperature), but no tested crystal was molecular or hydrogen-bonded."}, "notes": ["Harmonic stretches of bonds to H lie several per cent above the real ones.", "Any group that turns in the real crystal, and would add to the static permittivity, is held here in one orientation.", "The indices and the reflectance, at normal incidence, hold well below the gap and above the vibrations, and the polarisability is by Clausius and Mossotti's relation. A single permittivity is a mean over directions, and the single index and the reflectance follow from the mean electronic permittivity. The principal indices are listed lowest first, and the birefringence is their spread.", "Tensors have x along a and y in the plane of a and b, and a Born tensor is that of the atom at its site's listed position, with a row for each direction of the field. An element's sites are numbered in the structure's order.", "The listed frequencies are harmonic, at Γ and transverse, with each degenerate set given once. Stability away from Γ wasn't calculated.", "The static permittivity is for a cell that keeps its shape, so it leaves out any part from a piezoelectric strain.", "The remaining notes are on the crystal's structure and ground state.", "The gap in r²SCAN+rVV10 is typically 20 to 30% too narrow, by our tests."], "structure": {"cell": {"a": 9.088, "b": 3.864, "c": 6.831}, "sites": [["Mo", "2a", 0, 0.1929, 0], ["O", "2a", 0, 0.2403, 0.2435], ["O", "2a", 0, 0.2476, 0.6676], ["O", "2a", 0, 0.7458, 0.9695], ["H", "4b", 0.0858, 0.3271, 0.5963], ["Cl", "4b", 0.2504, 0.2696, 0.9376]], "relaxed_in": "r²SCAN+rVV10", "starting_structure": "a calculated one from the Materials Project"}, "values": {"static_permittivity": 6.18, "electronic_permittivity": 3.57, "ionic_permittivity": 2.61, "refractive_index": 1.89, "principal_refractive_indices": [1.699, 1.963, 1.991], "birefringence": 0.292, "reflectance_below_the_gap": 0.095, "electronic_polarisability_Å3_per_formula_unit": 13.2, "static_permittivity_tensor": [[6.34, 0, 0], [0, 8.18, 0], [0, 0, 4.0]], "electronic_permittivity_tensor": [[3.85, 0, 0], [0, 3.96, 0], [0, 0, 2.89]], "born_charges_e": [{"site": "Mo", "mean": 5.01, "tensor": [[4.92, 0, 0], [0, 6.63, 0.44], [0, 0.52, 3.49]]}, {"site": "O1", "mean": -1.13, "tensor": [[-0.75, 0, 0], [0, -0.64, -0.36], [0, -0.29, -1.98]]}, {"site": "O2", "mean": -1.17, "tensor": [[-1.17, 0, 0], [0, -0.81, -0.04], [0, 0.06, -1.52]]}, {"site": "O3", "mean": -2.12, "tensor": [[-0.77, 0, 0], [0, -5.12, -0.25], [0, -0.36, -0.47]]}, {"site": "H", "mean": 0.6, "tensor": [[0.74, 0.17, -0.3], [0.09, 0.52, 0], [-0.16, -0.04, 0.55]]}, {"site": "Cl", "mean": -0.9, "tensor": [[-1.86, -0.26, 0.19], [-0.23, -0.55, 0.02], [0.17, -0.02, -0.3]]}], "infrared_active_frequencies_cm-1": [59, 59, 61, 120, 127, 144, 144, 148, 169, 174, 203, 233, 266, 268, 272, 310, 320, 322, 332, 338, 357, 358, 362, 401, 410, 603, 771, 771, 1003, 1009, 1608, 1609, 3640, 3649, 3714], "permittivity_that_each_adds": [0.0, 0.01, 0.12, 0.0, 0.01, 0.2, 0.01, 0.01, 0.01, 0.01, 0.01, 0.03, 0.03, 0.12, 0.08, 0.05, 0.18, 0.23, 0.38, 0.03, 0.18, 0.11, 0.03, 0.24, 0.0, 0.02, 0.44, 0.01, 0.04, 0.0, 0.0, 0.01, 0.0, 0.0, 0.01], "other_optical_frequencies_cm-1": [68, 84, 132, 177, 227, 260, 345, 391, 609, 3715], "highest_polar_longitudinal_frequency_cm-1": 3734}, "ground_state": {"method": "r²SCAN+rVV10", "program": "dft", "energy_above_hull_meV_per_atom": 0, "magnetic_order": "none"}, "notes_on_the_results": {"notes": ["Of the 2.61 that the ions add to the mean permittivity, 0.44 comes from the vibration at 771 cm⁻¹ (kinetic energy 89% O and 11% Mo), 0.38 from that at 332 cm⁻¹ (58% O and 35% Mo) and 0.24 from that at 401 cm⁻¹ (44% O, 30% H and 16% Mo). The lowest vibration that adds 0.1 or more is at 61 cm⁻¹ (68% Cl and 27% O), and adds 0.12. The polar vibrations' mean frequency, weighted by what each adds and taken over inverse squares, is 208 cm⁻¹.", "The lowest optical vibration's kinetic energy is 52% Mo, 26% Cl and 21% O, and the highest one's 92% H."]}, "run_times": {"this_property": ["r²SCAN+rVV10 finite-difference Γ-point phonons with their ground state (16 atoms, 60 k-points): 88 s on 16 vCPUs (AMD EPYC).", "r²SCAN DFPT permittivity and Born charges with their ground state (16 atoms, 60 k-points, further k-points of its own for the field's response): 16 s on 16 vCPUs (AMD EPYC).", "Together these used 28 vCPU-minutes."]}}